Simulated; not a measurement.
{"formula": "Ga2S3", "space_group": "Cc", "property": "the electronic and static permittivities, Born charges and optical vibrations at Γ", "method": {"name": "the dielectric response, starting from the crystal as relaxed in r²SCAN", "program": "our DFT code", "run_in": "r²SCAN", "as_run": ["Our DFT code calculated the response to a field and the vibrations at Γ by perturbation theory in r²SCAN, for the relaxed crystal. The k-mesh may be coarse for the vibrations. It wasn't refined further, since a small error in their forces would change the static permittivity by under 4%."], "by_quantity": ["birefringence: r²SCAN, of the electrons alone, at long wavelengths; in size", "refractive index: r²SCAN, of the electrons alone, at long wavelengths"], "in_general": "Perturbation theory gives the electronic permittivity and, except in most magnets, the Born charges. Where it can't take the ground state's functional, another stands in. Harmonic vibrations give the ions' part. Against measurements, r²SCAN's electronic permittivity was typically 5% off (HSE06's 2%), at worst 31% high or 66% low, and the top frequency 3%. Across 120 crystals, r²SCAN's static permittivity was typically 4% off below 20, and 21% above. Our DFT code gives the electrons' response and force constants. A repeat uses VASP. Our own scripts take slopes where runs give only forces or Berry phases, impose symmetry and sum rules, find the modes, and apply Gonze and Lee's formulas."}, "notes": ["Our DFT code calculated the response to a field and the vibrations at Γ by perturbation theory in r²SCAN, for the relaxed crystal. The k-mesh may be coarse for the vibrations. It wasn't refined further, since a small error in their forces would change the static permittivity by under 4%."], "structure": {"cell": {"a": 11.254, "b": 6.459, "c": 7.059, "beta": 121.07}, "sites": [["Ga", "4a", 0, 0.0663, 0], ["Ga", "4a", 0.159, 0.4024, 0.4902], ["S", "4a", 0.0304, 0.4128, 0.1076], ["S", "4a", 0.202, 0.0894, 0.6343], ["S", "4a", 0.3631, 0.4129, 0.117]], "relaxed_in": "r²SCAN", "starting_structure": "a measured one from the Crystallography Open Database"}, "values": {"electronic_permittivity": 5.46, "static_permittivity": 9.3, "refractive_index": 2.336, "birefringence": 0.061, "lowest_optical_vibration_at_Γ_in_cm⁻¹": 74, "highest_vibration_at_Γ_without_the_longitudinal_shift_in_cm⁻¹": 405, "highest_vibration_at_Γ_with_the_longitudinal_shift_in_cm⁻¹": 432}, "notes_on_the_results": {"notes": ["Electronic permittivity ε∞, with the ions held: 5.47 along b, and from 5.31 to 5.60 in the plane of a and c, with a mean of 5.46. Well below the gap and above the vibrations, the mean gives a refractive index of 2.336, and the birefringence is 0.061.", "Born charges in e, as means over directions: Ga1 +2.67 (principal values +2.42, +2.53 and +3.05), Ga2 +2.65 (principal values +2.29, +2.61 and +3.05), S1 −1.87 (principal values −2.45, −2.26 and −0.89), S2 −1.61 (principal values −2.50, −1.27 and −1.06), S3 −1.84 (principal values −2.37, −2.28 and −0.87).", "Static permittivity, with the ions free and the cell held: 8.52 along b, and from 7.76 to 11.7 in the plane of a and c, with a mean of 9.32. Of the 3.87 that the ions add to the mean, 0.86 comes from the vibration at 89 cm⁻¹ (kinetic energy 70% S and 30% Ga), 0.70 from that at 304 cm⁻¹ (72% S and 28% Ga) and 0.33 from that at 320 cm⁻¹ (80% S and 20% Ga). The lowest vibration that adds 0.1 or more is at 74 cm⁻¹ (58% Ga and 42% S), and adds 0.17. The polar vibrations' mean frequency, weighted by what each adds and taken over inverse squares, is 138 cm⁻¹.", "Optical vibrations at Γ, without the longitudinal shift, run from 74 to 405 cm⁻¹, and number 27. The lowest one's kinetic energy is 58% Ga and 42% S, and the highest one's 80% S and 20% Ga. With the field that a long polar wave brings, the highest frequency in any direction is 432 cm⁻¹, and that vibration's kinetic energy is 72% S and 28% Ga."]}, "run_times": {"this_calculation": ["Our DFT code, r²SCAN DFPT Γ-point phonons, permittivity and Born charges with their ground state (10 atoms, 72 k-points, further k-points of its own for the field's response): 42 s on 16 vCPUs (AMD EPYC)."]}}